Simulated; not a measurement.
{"formula": "Ca8Mg2Sn", "space_group": "Immm", "property": "orbital make-up of the electronic states", "method": {"name": "r²SCAN, with Löwdin's projections of the states", "program": "our DFT code", "known_error": "In our tests on 61 crystals, our DFT code and VASP agreed within 0.05 eV on a centre and 1 point on a share nine times in ten, but another choice of orbitals often changes a share by 10 to 60% of itself, and typically moves a centre by 0.1 eV, or by 0.3 for an early metal's d and 0.7 for a metal's p."}, "notes": ["Our DFT code projects the states on free atoms' orbitals, made orthogonal by Löwdin's method, and our own script averages over energy, so counts and shares are approximate.", "A shell's centre is the mean energy of the middle 80% of its filled states, over all its element's atoms, and its marks are the means around their 10% and 90% points. Its count includes its share of the bonds, so a formally empty shell has one too.", "Energies are from the Fermi level, and states are counted down to −17 eV. A shell may have gaps between its marks, so its centre is a mean and needn't be a level. Weight in a distant band can pull a mark far out, and the centre too.", "Densities of states are of both spins, and are converged to about 5%, except beside narrow peaks and in dips. Those at the Fermi level are averaged over about 0.1 eV, so beside a steep edge they take in its tail.", "The rest of the states lies in shells that aren't named, such as most elements' outer s, or in no orbital, as between the atoms. Most metals' empty p shells aren't projected on, so their neighbours' counts and shares take in part of that weight.", "The empty d shell of Ca is projected on for the shares, and not for the counts.", "The d shell of Ca is wide enough to take in part of the neighbours' states, so its weight at the Fermi level can be too high.", "These states are calculated without spin–orbit coupling, which would split Sn 5p."], "caution": "The crystal's structure or ground state is in some doubt; see the notes after the results.", "values": {"filled_shells": {"Sn 5s": {"electrons_per_atom": 1.8, "centre_eV": -7.17, "lower_mark_eV": -7.4, "upper_mark_eV": -4.2}, "Sn 5p": {"electrons_per_atom": 4.5, "centre_eV": -1.78, "lower_mark_eV": -2.8, "upper_mark_eV": -0.6}}, "states_at_the_fermi_level_per_eV_per_atom": 0.66, "mean_states_per_eV_per_atom_in_ranges_from_the_fermi_level": {"−1.5 to 0 eV": 0.67, "−0.3 to 0 eV": 0.82, "0 to 0.3 eV": 0.69, "0 to 1.5 eV": 1.04}, "shares_at_the_fermi_level_percent": {"Ca 3d": 60, "Sn 5p": 2, "the rest": 38}, "states_at_the_fermi_level_per_eV_per_atom_of_its_element": {"Ca 3d": 0.55, "Sn 5s": 0.004, "Sn 5p": 0.16}}, "structure": {"cell": {"a": 5.687, "b": 7.969, "c": 17.384}, "sites": [["Ca", "4g", 0, 0.2606, 0], ["Ca", "4i", 0, 0, 0.1812], ["Ca", "8l", 0, 0.2366, 0.3582], ["Mg", "4j", 0.5, 0, 0.3169], ["Sn", "2b", 0, 0.5, 0.5]], "relaxed_in": "r²SCAN", "starting_structure": "a calculated one from the Alexandria database"}, "ground_state": {"method": "r²SCAN", "program": "our DFT code", "energy_above_hull_meV_per_atom": 94, "magnetic_order": "none"}, "notes_on_the_results": {"notes": ["Within 1.5 eV of the Fermi level the density of states, per eV and atom and averaged over about 0.1 eV, is highest (1.56) at +1.00 eV. Within 1.5 eV of the Fermi level it is lowest (0.40) at −1.15 eV.", "The remaining notes are on the crystal's structure and ground state.", "The crystal's relaxation moved far from the starting structure."]}, "run_times": {"this_property": ["Our DFT code, r²SCAN single point with density of states, 2 runs (11 atoms, 7×7×7 k-mesh, 12×12×12 k-mesh for the density of states): 39 to 64 s each on 16 vCPUs (AMD EPYC).", "Of these, the runs added for the analysis of the shells (methods run: r²SCAN) used 17 vCPU-minutes.", "Of these, the runs added for the analysis of the Fermi level (methods run: r²SCAN) used 10 vCPU-minutes.", "A calculation may also rest on runs that weren't added for it."]}}